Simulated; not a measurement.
{"material": "Hf0.5Zr0.5O2 with Gd on 6.25% of the cation sites and compensating vacancies on 1.56% of the O sites, as a (111) film at 0% biaxial strain", "series": ["Hf0.5Zr0.5O2 with 2 X on cation sites and 1 anion vacancy, in a cell of 32 formula units, as a (111) film at 0% strain: the element X changes", "Fluorite oxides with 2 Gd on cation sites and 1 anion vacancy, in a cell of 32 formula units, as a (111) film at 0% strain: the host changes", "Hf0.5Zr0.5O2 with 2n Gd on cation sites and n anion vacancies, in a cell of 32 formula units, as a (111) film at 0% strain: the number n changes", "Hf0.5Zr0.5O2 with 2 Gd on cation sites and 1 anion vacancy, in a cell of 32 formula units, as a (111) film: the strain changes"], "method": "Plane-wave PAW DFT in our DFT code, with static nuclei, in a neutral periodic cell of 32 formula units, Hf15Zr15Gd2O63. Structures were searched with the learned potential PET-MAD, which also proposed the steps, and relaxed on r²SCAN+rVV10's forces at the k-point (¼, ¼, ¼). Values in r²SCAN, PBEsol and LDA are each relaxed again in that functional, on its own lattice, and HSE06's are single points on the r²SCAN+rVV10 structures. Energies, gaps and charges are taken on four k-points that include Γ, after a search for lower electronic states, which also tries spin in the main method, and in the others if the gap is narrow. A gap is between the last filled and the first empty level there, a defect's included. The smooth cutoff is centred at 570 eV, or 510 eV in HSE06. The film is a bulk cell with no surfaces, whose plane is held at this strain from the same composition's stress-free polar phase (positive is tensile). It can stretch and shear out of that plane. The polar phase's long axis is a, its polar and spacer layers alternate along b, and its polar axis is c. Space groups are those of the pure oxides. The starting state was tested for a plateau by relaxing its atoms further, towards 0.001 eV/Å, and then its cell if they moved, and any fall of over 0.5 meV per formula unit was kept. The reversed states and any minimum on a route weren't tested so. The cations are in one fixed quasi-random arrangement. The 4f shell of Gd is held in the core. Coordinations are Hoppe's effective ones, with their weighted bond lengths. The dopants' and vacancies' sites aren't searched again in the reversed state, so it can differ in energy. Uniform reversal is a climbing elastic band on which the rows of anions along c are held in step, as is the ions' net shift along a and b. The atoms are otherwise free. A barrier is its top over the starting state. That top wasn't tested for a second unstable direction, so a lower way may lie beside it. The polarisation is half the charge that a reversal moves along c, by Berry phases. Those phases, and the images' and the reversed state's energies, are at (¼, ¼, ¼). The steepest slope is the field along c at which the band's own path would run downhill throughout. Nothing is relaxed in a field, so it only estimates the intrinsic coercive field. Real films switch by nuclei and moving walls, at lower fields. The free path holds no atoms, and its barrier depends on the cell's size. It was searched with PET-MAD, on which its way between the saddles rests. The other methods have only the saddle that is highest in the main one.", "known_errors": ["The checks against measurements give mean differences, for r²SCAN+rVV10 unless another method is named. Our marks were set beforehand. A value's is in brackets, and changes between compositions or stresses have to be within 50% of their size, with 80% going the right way.", "The polarisation by the tetragonal route, against spontaneous ones inferred from Y-doped HfO2 films: 12% off on 3 values (mark 20%). This met our marks.", "That polarisation, against √3 times the remanent one of (111) HfO2 films with Ce, Y or Zr: 2.1 times as large on 5 values (mark 20%); the changes are 46% off; 2 of 2 go the right way. This missed our marks. A remanent value counts only the part of a film that is polar and switches.", "The steepest slope of a uniform reversal's energy against its polarisation, on the route where it's least, against the coercive fields along c of (111) HfO2 films with Ce, Y or Zr: 7.7 times as large on 5 values (mark 50%). This missed our marks. Films switch by nuclei and moving walls.", "Barriers have no measured values. Other dopants weren't checked, nor the effects of vacancies or strain.", "VASP's r²SCAN+rVV10 differs by 4% on 22 barriers (of 74 meV per formula unit on average).", "In undoped crystals, on 24 barriers (of 106 meV per formula unit on average), the differences from the RPA are 5% for r²SCAN+rVV10, 7% for r²SCAN, 5% for PBEsol, 9% for LDA and 12% for HSE06.", "The free path is searched twice, the second time harder, and the lower sound one is kept. ", "Our DFT code warns that the Berry phases' mesh is coarse, but 2×2×4 k-points changed 15 polarisations by 0.3% at most.", "Another quasi-random arrangement of the dopants changed 48 uniform barriers by 11% on average, and 37 meV per formula unit at most."], "starting_state": {"r²SCAN+rVV10": {"a_b_c_A": [5.263, 5.061, 5.1], "angles_deg": [89.9, 90.0, 90.0], "volume_per_cation_site_A3": 33.96, "by_element": {"Gd": {"coordination": 6.4, "bond_A": 2.294, "bader_charge_e": 2.2}, "Hf": {"coordination": 6.7, "bond_A": 2.132, "bader_charge_e": 2.73}, "Zr": {"coordination": 6.6, "bond_A": 2.142, "bader_charge_e": 2.69}, "O": {"coordination": 3.4, "bond_A": 2.141, "bader_charge_e": -1.36}}, "mean_anion_shifts_from_fluorite_A": {"tetragonal_along_a": 0.345, "polar_along_c": 0.273, "antipolar_along_c": 0.269}, "mean_stress_in_the_plane_GPa": 0.2}, "gap_eV": {"r²SCAN+rVV10": 3.77, "HSE06": 4.87}}, "uniform_reversal": {"by the tetragonal structure": {"motion": "The threefold oxygens go back through their fluorite sites, and the same layers end polar.", "barrier_meV_per_formula_unit": {"r²SCAN+rVV10": 51.9, "r²SCAN": 51.6, "PBEsol": 48.5, "LDA": 44.7, "HSE06": 50.1}, "polarisation_uC_per_cm2": {"r²SCAN+rVV10": 48.8, "r²SCAN": 47.0, "PBEsol": 49.3, "LDA": 51.1}, "steepest_slope_as_a_field_there_and_back_MV_per_cm": {"r²SCAN+rVV10": [10.8, 8.2], "r²SCAN": [11.5, 8.1], "PBEsol": [10.4, 8.1], "LDA": [9.5, 8.1]}, "reversed_state's_energy_meV_per_formula_unit": {"r²SCAN+rVV10": 22.1, "r²SCAN": 21.6, "PBEsol": 19.7, "LDA": 19.6}, "r²SCAN+rVV10": {"tetragonal_minimum": "yes", "polarisation_normal_to_the_film_uC_per_cm2": 28.4, "anions'_mean_travel_against_the_cations_A": 0.537, "effective_charge_of_an_anion_over_that_travel_e": -1.96, "images": {"charge_switched_uC_per_cm2": [0.0, 6.1, 12.4, 19.7, 28.3, 35.7, 43.8, 53.6, 62.3, 70.1, 81.1, 90.2, 97.6], "energy_meV_per_formula_unit": [0.0, 6.1, 20.1, 33.8, 39.1, 36.2, 32.2, 38.2, 47.8, 51.8, 44.3, 29.0, 22.1], "largest_force_left_eV_per_A": 0.06}}, "top": {"r²SCAN+rVV10": {"a_b_c_A": [5.246, 5.083, 5.084], "angles_deg": [89.8, 90.4, 90.0], "volume_per_cation_site_A3": 33.89, "by_element": {"Gd": {"coordination": 6.9, "bond_A": 2.3, "bader_charge_e": 2.2}, "Hf": {"coordination": 6.3, "bond_A": 2.121, "bader_charge_e": 2.73}, "Zr": {"coordination": 6.4, "bond_A": 2.14, "bader_charge_e": 2.69}, "O": {"coordination": 3.2, "bond_A": 2.138, "bader_charge_e": -1.36}}, "mean_anion_shifts_from_fluorite_A": {"tetragonal_along_a": 0.285, "polar_along_c": -0.105, "antipolar_along_c": -0.087}, "mean_stress_in_the_plane_GPa": -0.9}, "gap_eV": {"r²SCAN+rVV10": 4.13, "HSE06": 5.24}}}, "with the layers changing roles": {"motion": "The spacer layers turn polar as the polar ones turn into spacers. Halfway is the Pbcn structure, or the tetragonal one where the antipolar shift vanishes.", "barrier_meV_per_formula_unit": {"r²SCAN+rVV10": 48.5, "r²SCAN": 47.5, "PBEsol": 45.6, "LDA": 42.2, "HSE06": 46.1}, "polarisation_uC_per_cm2": {"r²SCAN+rVV10": 48.5, "r²SCAN": 46.3, "PBEsol": 48.8, "LDA": 50.8}, "steepest_slope_as_a_field_there_and_back_MV_per_cm": {"r²SCAN+rVV10": [10.9, 7.8], "r²SCAN": [10.8, 7.6], "PBEsol": [10.4, 7.2], "LDA": [9.8, 6.8]}, "reversed_state's_energy_meV_per_formula_unit": {"r²SCAN+rVV10": 18.7, "r²SCAN": 17.6, "PBEsol": 18.2, "LDA": 19.6}, "antipolar_shift_near_halfway_A": {"r²SCAN+rVV10": 0.03, "r²SCAN": 0.03, "PBEsol": 0.02, "LDA": 0.02}, "r²SCAN+rVV10": {"polarisation_normal_to_the_film_uC_per_cm2": 28.2, "anions'_mean_travel_against_the_cations_A": 0.533, "effective_charge_of_an_anion_over_that_travel_e": -1.96, "images": {"charge_switched_uC_per_cm2": [0.0, 5.1, 9.7, 14.4, 19.9, 25.8, 31.9, 47.9, 60.7, 67.8, 80.4, 89.3, 96.9], "energy_meV_per_formula_unit": [0.0, 4.0, 12.7, 23.7, 34.7, 41.7, 43.7, 40.3, 46.0, 48.5, 40.1, 26.1, 18.7], "largest_force_left_eV_per_A": 0.08}}, "top": {"r²SCAN+rVV10": {"a_b_c_A": [5.227, 5.094, 5.089], "angles_deg": [89.7, 90.5, 90.1], "volume_per_cation_site_A3": 33.87, "by_element": {"Gd": {"coordination": 6.9, "bond_A": 2.303, "bader_charge_e": 2.2}, "Hf": {"coordination": 6.3, "bond_A": 2.123, "bader_charge_e": 2.73}, "Zr": {"coordination": 6.4, "bond_A": 2.14, "bader_charge_e": 2.69}, "O": {"coordination": 3.2, "bond_A": 2.139, "bader_charge_e": -1.36}}, "mean_anion_shifts_from_fluorite_A": {"tetragonal_along_a": 0.282, "polar_along_c": -0.091, "antipolar_along_c": 0.096}, "mean_stress_in_the_plane_GPa": -0.9}, "gap_eV": {"r²SCAN+rVV10": 4.07, "HSE06": 5.18}}}, "across the cation planes": {"motion": "The threefold oxygens go on through a plane of cations, by the Pbcm structure. That moves charge the opposite way to the other two routes.", "barrier_meV_per_formula_unit": {"r²SCAN+rVV10": 144.0, "r²SCAN": 154.6, "PBEsol": 145.6, "LDA": 144.9, "HSE06": 171.2}, "polarisation_uC_per_cm2": {"r²SCAN+rVV10": 66.0, "r²SCAN": 67.4, "PBEsol": 66.2, "LDA": 66.1}, "steepest_slope_as_a_field_there_and_back_MV_per_cm": {"r²SCAN+rVV10": [17.4, 16.3], "r²SCAN": [17.9, 17.0], "PBEsol": [17.7, 16.8], "LDA": [18.3, 17.3]}, "reversed_state's_energy_meV_per_formula_unit": {"r²SCAN+rVV10": 4.0, "r²SCAN": 4.2, "PBEsol": 3.7, "LDA": 3.3}, "r²SCAN+rVV10": {"polarisation_normal_to_the_film_uC_per_cm2": 38.4, "anions'_mean_travel_against_the_cations_A": 0.702, "effective_charge_of_an_anion_over_that_travel_e": -2.02, "images": {"charge_switched_uC_per_cm2": [0.0, 7.2, 16.9, 29.6, 46.1, 64.5, 83.5, 100.3, 114.5, 124.8, 132.1], "energy_meV_per_formula_unit": [0.0, 8.1, 40.6, 83.7, 126.0, 143.8, 128.4, 89.3, 42.0, 12.3, 4.0], "largest_force_left_eV_per_A": 0.07}}, "top": {"r²SCAN+rVV10": {"a_b_c_A": [5.305, 5.006, 5.036], "angles_deg": [91.3, 90.2, 90.1], "volume_per_cation_site_A3": 33.43, "by_element": {"Gd": {"coordination": 6.5, "bond_A": 2.323, "bader_charge_e": 2.2}, "Hf": {"coordination": 6.2, "bond_A": 2.116, "bader_charge_e": 2.71}, "Zr": {"coordination": 6.0, "bond_A": 2.127, "bader_charge_e": 2.67}, "O": {"coordination": 3.1, "bond_A": 2.116, "bader_charge_e": -1.35}}, "mean_anion_shifts_from_fluorite_A": {"tetragonal_along_a": 0.353, "polar_along_c": 0.61, "antipolar_along_c": 0.609}, "mean_stress_in_the_plane_GPa": 1.4}, "gap_eV": {"r²SCAN+rVV10": 3.91, "HSE06": 4.94}}}}, "easiest_uniform_route": {"r²SCAN+rVV10": "with the layers changing roles", "r²SCAN": "with the layers changing roles", "PBEsol": "with the layers changing roles", "LDA": "with the layers changing roles", "HSE06": "with the layers changing roles"}, "lowest_free_path_found": {"search": "PET-MAD relaxed 14 paths, towards 3 reversed states. The one that was kept, by its r²SCAN+rVV10 top, began as the route with the layers changing roles, taken as a moving front. It has 2 high summits in PET-MAD, of which r²SCAN+rVV10 refined 1.", "barrier_meV_per_formula_unit": {"r²SCAN+rVV10": 40.5, "r²SCAN": 39.9, "PBEsol": 37.7, "LDA": 34.4, "HSE06": 38.1}, "r²SCAN+rVV10": {"barrier_eV_per_cell": 1.3, "barrier_over_the_lowest_uniform_one": 0.84, "rows_of_oxygen_at_the_top": {"under a fifth of the way": 1, "on their way": 8, "over four fifths of the way": 7}}, "top": {"r²SCAN+rVV10": {"a_b_c_A": [5.218, 5.097, 5.091], "angles_deg": [89.6, 90.6, 90.1], "volume_per_cation_site_A3": 33.85, "by_element": {"Gd": {"coordination": 6.9, "bond_A": 2.315, "bader_charge_e": 2.2}, "Hf": {"coordination": 6.4, "bond_A": 2.123, "bader_charge_e": 2.73}, "Zr": {"coordination": 6.5, "bond_A": 2.142, "bader_charge_e": 2.69}, "O": {"coordination": 3.3, "bond_A": 2.14, "bader_charge_e": -1.36}}, "mean_anion_shifts_from_fluorite_A": {"tetragonal_along_a": 0.284, "polar_along_c": -0.097, "antipolar_along_c": 0.114}, "mean_stress_in_the_plane_GPa": -1.2}, "gap_eV": {"r²SCAN+rVV10": 4.17, "HSE06": 5.29}}}, "changes": {"from": "Hf0.5Zr0.5O2 with Gd on 6.25% of the cation sites and compensating vacancies on 1.56% of the O sites, stress-free", "the barrier to uniform reversal by the tetragonal structure, in meV per formula unit": {"r²SCAN+rVV10": 1.5, "r²SCAN": 1.5, "PBEsol": 1.4, "LDA": 3.5, "HSE06": 1.9, "methods_agree_on_the_sign": "too close to tell"}, "the barrier to uniform reversal with the layers changing roles, in meV per formula unit": {"r²SCAN+rVV10": -0.3, "r²SCAN": -0.6, "PBEsol": -0.4, "LDA": -0.1, "HSE06": -0.1, "methods_agree_on_the_sign": "too close to tell"}, "the barrier to uniform reversal across the cation planes, in meV per formula unit": {"r²SCAN+rVV10": 1.6, "r²SCAN": 0.9, "PBEsol": 1.0, "LDA": 2.8, "HSE06": -0.8, "methods_agree_on_the_sign": "too close to tell"}, "the barrier on the lowest free path found, in meV per formula unit": {"r²SCAN+rVV10": -1.5, "r²SCAN": -1.6, "PBEsol": -1.9, "LDA": -1.8, "HSE06": -1.4, "methods_agree_on_the_sign": "too close to tell"}, "the polarisation that reverses by the tetragonal structure, in μC/cm²": {"r²SCAN+rVV10": 0.1, "r²SCAN": 0.1, "PBEsol": 0.1, "LDA": 0.1, "methods_agree_on_the_sign": "too close to tell"}, "the polarisation that reverses across the cation planes, in μC/cm²": {"r²SCAN+rVV10": 0.0, "r²SCAN": 0.0, "PBEsol": 0.1, "LDA": 0.0, "methods_agree_on_the_sign": "too close to tell"}}, "r²SCAN+rVV10_structure_at_the_top_with_the_layers_changing_roles": {"cell_A": [[10.454, 0.071, -0.012], [-0.084, 10.187, -0.012], [-0.084, 0.071, 10.177]], "fractional_positions": {"Gd": "0.9991 0.9939 0.0253; 0.2424 0.5024 0.2747", "Hf": "0.0068 0.9978 0.5253; 0.9975 0.2565 0.7738; 0.0120 0.4915 0.5240; 0.9865 0.7527 0.2769; 0.2635 0.2542 0.5248; 0.2621 0.7545 0.5264; 0.5024 0.2473 0.2795; 0.4933 0.2625 0.7824; 0.5079 0.5213 0.0113; 0.5079 0.4981 0.5245; 0.4950 0.7587 0.2776; 0.7473 0.9914 0.7746; 0.7579 0.2453 0.0137; 0.7600 0.2520 0.5264; 0.7585 0.7488 0.0150", "Zr": "0.9902 0.2521 0.2774; 0.0025 0.5023 0.0200; 0.9968 0.7501 0.7679; 0.2391 0.9947 0.2830; 0.2450 0.9942 0.7731; 0.2365 0.2336 0.0072; 0.2452 0.5011 0.7770; 0.2544 0.7583 0.0308; 0.5011 0.0134 0.0260; 0.5106 0.0003 0.5285; 0.4920 0.7626 0.7777; 0.7432 0.0024 0.2714; 0.7350 0.5005 0.2706; 0.7487 0.4957 0.7702; 0.7578 0.7522 0.5210", "O": "0.1556 0.1129 0.1389; 0.0856 0.1084 0.3786; 0.1692 0.1116 0.6252; 0.1090 0.1270 0.8812; 0.1006 0.3618 0.1419; 0.1397 0.3595 0.4074; 0.1092 0.3694 0.6519; 0.1428 0.3738 0.8952; 0.1532 0.6105 0.1109; 0.0848 0.6144 0.3822; 0.1645 0.6152 0.6288; 0.0924 0.6107 0.8709; 0.1096 0.8554 0.1580; 0.1456 0.8682 0.4064; 0.1056 0.8715 0.6494; 0.1467 0.8660 0.8935; 0.3993 0.1716 0.1241; 0.3429 0.1397 0.3807; 0.4214 0.1441 0.6328; 0.3521 0.1330 0.8781; 0.4001 0.3809 0.3915; 0.3581 0.3866 0.6481; 0.3900 0.3839 0.9123; 0.4031 0.6370 0.1344; 0.3460 0.6522 0.3855; 0.4166 0.6392 0.6329; 0.3514 0.6367 0.8853; 0.3522 0.8942 0.1479; 0.3982 0.8892 0.3997; 0.3581 0.8840 0.6500; 0.3947 0.8865 0.9011; 0.6445 0.1372 0.1407; 0.5945 0.1096 0.3842; 0.6713 0.1069 0.6286; 0.6023 0.1304 0.8860; 0.5589 0.3958 0.1549; 0.6489 0.3625 0.3932; 0.6058 0.3625 0.6445; 0.6420 0.3811 0.8990; 0.6520 0.6293 0.1312; 0.5863 0.6122 0.3798; 0.6649 0.6048 0.6237; 0.6066 0.6322 0.8795; 0.5933 0.8892 0.1525; 0.6465 0.8657 0.3950; 0.6084 0.8655 0.6494; 0.6413 0.8823 0.9043; 0.8891 0.1401 0.1415; 0.8403 0.1364 0.3879; 0.9196 0.1409 0.6310; 0.8500 0.1262 0.8817; 0.8339 0.3848 0.1426; 0.8946 0.3856 0.3988; 0.8596 0.3804 0.6500; 0.8946 0.3687 0.9000; 0.9067 0.6384 0.1290; 0.8329 0.6419 0.3723; 0.9122 0.6350 0.6251; 0.8494 0.6202 0.8866; 0.8432 0.8746 0.1516; 0.8968 0.8834 0.3994; 0.8561 0.8843 0.6449; 0.8853 0.8637 0.8895"}}, "run_times": ["tighter r²SCAN+rVV10 relaxations of the phases in our DFT code, 6 runs (95 atoms): 62 to 178 s each on 8 vCPUs (AMD EPYC, Intel Xeon).", "one route's r²SCAN+rVV10 relaxations and elastic bands in our DFT code, with starts and steps from PET-MAD, 3 runs (95 atoms): 1,055 to 1,813 s each on 8 vCPUs (AMD EPYC, Intel Xeon).", "a search for paths with PET-MAD, and its r²SCAN+rVV10 saddles in our DFT code, 2 runs (95 atoms): 971 to 1,586 s each on 16 vCPUs (AMD EPYC, Intel Xeon).", "r²SCAN+rVV10 single points in our DFT code, with a search for lower electronic states and Bader charges (95 atoms): 1,857 s on 8 vCPUs (Intel Xeon).", "the phases, bands and saddle relaxed again in r²SCAN, in our DFT code, with steps from PET-MAD, 2 runs (95 atoms): 126 to 2,425 s each on 8 vCPUs (AMD EPYC).", "tighter r²SCAN relaxations of the phases in our DFT code, 2 runs (95 atoms): 93 to 392 s each on 8 vCPUs (AMD EPYC, Intel Xeon).", "r²SCAN single points in our DFT code, with a search for lower electronic states (95 atoms): 608 s on 8 vCPUs (AMD EPYC).", "the phases, bands and saddle relaxed again in PBEsol, in our DFT code, with steps from PET-MAD, 2 runs (95 atoms): 111 to 2,199 s each on 8 vCPUs (Intel Xeon).", "tighter PBEsol relaxations of the phases in our DFT code, 2 runs (95 atoms): 48 to 322 s each on 8 vCPUs (Intel Xeon).", "PBEsol single points in our DFT code, with a search for lower electronic states (95 atoms): 408 s on 8 vCPUs (AMD EPYC).", "the phases, bands and saddle relaxed again in LDA, in our DFT code, with steps from PET-MAD, 2 runs (95 atoms): 99 to 2,583 s each on 8 vCPUs (AMD EPYC, Intel Xeon).", "tighter LDA relaxations of the phases in our DFT code, 2 runs (95 atoms): 56 to 160 s each on 8 vCPUs (AMD EPYC).", "LDA single points in our DFT code, with a search for lower electronic states (95 atoms): 342 s on 8 vCPUs (AMD EPYC).", "HSE06 single points in our DFT code, with a search for lower electronic states (95 atoms): 2,874 s on 16 vCPUs (Intel Xeon).", "HSE06 single points in our DFT code, with a search for lower electronic states (95 atoms): 83 s on one H100.", "r²SCAN+rVV10 single points in our DFT code, with a search for lower electronic states and Berry phases (95 atoms): 4,491 s on 8 vCPUs (Intel Xeon).", "r²SCAN single points in our DFT code, with a search for lower electronic states and Berry phases (95 atoms): 3,185 s on 8 vCPUs (Intel Xeon).", "PBEsol single points in our DFT code, with a search for lower electronic states and Berry phases (95 atoms): 2,032 s on 8 vCPUs (Intel Xeon).", "LDA single points in our DFT code, with a search for lower electronic states and Berry phases (95 atoms): 2,135 s on 8 vCPUs (Intel Xeon)."]}